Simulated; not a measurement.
{"formula": "Cs2AgAmCl6", "space_group": "Fm-3m", "property": "refractive index and optical absorption", "method": {"name": "r²SCAN+rVV10 by independent particles, moved to HSE06's gap, without excitons, local fields, phonons or spin–orbit coupling", "program": "dft", "known_error": "We have no test on magnets, and in our tests on 54 other crystals with direct gaps over 1.2 eV, it missed the refractive index measured below the gap by 3% on average."}, "notes": ["Spin–orbit coupling, which is left out, splits a partly filled f shell, and may change the gap and this spectrum markedly.", "The onsets share the error of HSE06's gap. We have no test on such magnets, and in our tests on four magnetic dioxides of actinides HSE06 missed the measured gap by 0.3 eV on average.", "The remaining notes are on the crystal's structure and ground state.", "Nearly all the compounds of Am from which the hull is built are copies of like elements' compounds, so a missing competing phase is likelier than usual.", "A partly filled 5f shell has several states in r²SCAN, and a calculation can end in one that is up to 0.1 eV per atom above the lowest, with another gap and another ranking of the magnetic orders. In our tests against measurement, r²SCAN bound trivalent americium too weakly, by about 0.8 eV for each Am atom, and tetravalent by 0.4. So it can make americium divalent where it really isn't.", "The ground state's moments on americium are the spins alone, without the orbital moments that spin–orbit coupling brings. In trivalent americium, the usual kind, the orbital moment cancels the spin, so americium may really have no moment.", "r²SCAN puts the filled 5f levels of americium too high and the empty ones too low, so the real gap may be much wider than r²SCAN's, as it was by 1.5 to 2 eV in our tests of three dioxides.", "r²SCAN+rVV10 can choose the wrong magnetic order, or give one to a crystal that really has none."], "caution": "Some of these results are doubtful; see the notes after them.", "structure": {"cell": {"a": 10.739}, "sites": [["Cs", "8c", 0.25, 0.25, 0.25], ["Ag", "4a", 0, 0, 0], ["Am", "4b", 0.5, 0.5, 0.5], ["Cl", "24e", 0.2498, 0, 0]], "relaxed_in": "r²SCAN+rVV10", "starting_structure": "a guess, made by putting other elements into another crystal's structure, with its cell estimated from like compounds, by learned potentials and a fit to DFT's volumes"}, "values": {"refractive_index_at_long_wavelengths": 1.77, "electronic_permittivity": 3.13, "refractive_index_at_589_nm": 1.83, "abbe_number": null, "onset_of_direct_absorption_at_1_per_μm_eV": 2.51, "onset_above_band_gap_eV": 0.06, "onset_of_direct_absorption_at_10_per_μm_eV": 3.42, "direct_absorption_at_589_nm_per_μm": 0, "efficiency_of_an_ideal_solar_cell_0.5_μm_thick_by_direct_absorption_percent": 9.8}, "ground_state": {"method": "r²SCAN+rVV10", "program": "dft", "energy_above_hull_meV_per_atom": 2, "magnetic_order": "antiferromagnetic", "kind_of_order_is_decided_in_this_method": false}, "notes_on_the_results": {"notes": ["Every transition is moved up by 2.01 eV, which makes the least direct gap 2.47 eV, as in HSE06. The band gap in HSE06 is 2.45 eV, and without phonons nothing is absorbed between the two.", "The transition across r²SCAN+rVV10's least direct gap is forbidden or nearly so: its Kane energy 2|p|²/m is under 0.01 eV. No transition at that point up to 3.0 eV higher has a mean Kane energy of 1 eV.", "Some polarisation reaches 1 per μm at 2.49 eV, and at 2.69 eV all of them do, a spread of 0.19 eV.", "Up to 9 eV, the mean ε₂, smoothed by 0.1 eV, has peaks of 0.52 at 2.7 eV, 1.8 at 3.6 eV, 1.2 at 6.3 eV and 1.7 at 6.9 eV.", "The mean index rises by 0.1315 from 656 to 486 nm, for an Abbe number of 6.3, which doesn't count, since the crystal absorbs at or near those wavelengths.", "Sunlight (AM1.5G) offers 6.9 mA/cm² above the band gap of 2.45 eV, of which a film 500 nm thick on a mirror, with no reflection at its front, absorbs 5.0. With only the radiative loss of a perfect absorber with that gap, a film's efficiency would be 9.8%. That is as uncertain as the absorption near the edge.", "The shift exceeds the gap that it corrects, so the strength of the absorption near the edge is uncertain. Where that absorption is strong, the index is uncertain too, even at long wavelengths. In a magnet one shift for all transitions is crude, and those within an ion's own shell, which colour many such crystals, are missing. Its magnetic order, with its orbitals, has less symmetry than the given structure, and so adds to any difference between polarisations. Domains, or warmth, would average that part out. With Am, spin–orbit coupling could lower the edge by anything from almost nothing to about 1.2 eV, and no value from this spectrum is corrected for that. If p, d or f levels of Am form a band edge, spin–orbit coupling mixes them, which can brighten a weak or forbidden transition, though not one that parity forbids, and can shrink the spread between polarisations. r²SCAN+rVV10 misplaces the f levels of Am, so the transitions from or to them are unreliable.", "The order of its spins splits polarisations that the given structure makes alike, so the spread of the onsets is unsure, and the birefringence may owe something to that order.", "The remaining notes are on the crystal's structure and ground state.", "The magnetic order is undecided, since the lowest states are too close to rank with confidence. The spins lie 7.6 Å or more apart and hardly couple, so they would be paramagnetic at all but the lowest temperatures.", "A distortion to a lower symmetry strains the crystal by up to 1.0% and shifts atoms by up to 0.03 Å, which is averaged out in the structure that is given."]}, "run_times": {"this_property": ["HSE06 single point with band energies (20 atoms, 15 k-points, bands at 6 k-points, spin-polarised): 19 min on 16 vCPUs (Intel Xeon).", "HSE06 single point with band energies (20 atoms, 15 k-points, bands at 6 k-points, spin-polarised): 8.8 min on 32 vCPUs (Intel Xeon).", "PBEsol+U single point, 2 runs (20 atoms, 4 k-points, spin-polarised): 23 to 30 s each on 4 vCPUs (Intel Xeon).", "PBEsol+U search for the lowest filling of the orbitals (20 atoms, 4 k-points, spin-polarised, light settings): 2.0 min on 4 vCPUs (Intel Xeon).", "r²SCAN+rVV10 single point with independent-particle optics, 2 runs (20 atoms, 64 k-points, spin-polarised): 1.8 min (1 k-point for the optics, 51 empty bands) and 3.4 h (132 empty bands, k·p interpolation between the k-points) on 16 vCPUs (Intel Xeon).", "Together these used 64 vCPU-hours."]}}